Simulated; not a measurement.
{"formula": "CePdHg", "space_group": "P-62m", "property": "Bader charges", "method": {"name": "r²SCAN, with Bader's analysis of the density", "program": "our DFT code", "known_error": "In our tests on over 100 crystals, our DFT code's and VASP's mean charges of an element differed by 0.01 e in the median, and by about 0.3 e at most, in perchlorates, where our DFT code's match a calculation with all the electrons."}, "notes": ["Sites are numbered by element in the order of the structure's list, and are given only where an element's atoms differ by 0.05 e or more.", "A Bader charge is not an oxidation state: in a salt it's usually smaller, and in an alloy it also counts how the atoms share the space.", "Our own script averages the atoms' charges, and gives any maximum of the density on a bond between two like atoms of a non-metal or metalloid to those atoms.", "The values leave out spin–orbit coupling.", "The remaining notes are on the crystal's structure and ground state.", "r²SCAN leaves the 4f electron of trivalent Ce at the Fermi level, which can make an insulator a metal. A partly filled 4f shell has several states in r²SCAN, and a calculation can end in one that is up to 0.1 eV per atom above the lowest.", "r²SCAN can give a metal moments that are too large, or that the real one lacks, and can choose the wrong order."], "caution": "Some of these results are doubtful; see the notes after them.", "structure": {"cell": {"a": 7.768, "c": 3.973}, "sites": [["Ce", "3f", 0.3995, 0, 0], ["Pd", "1a", 0, 0, 0], ["Pd", "2d", "1/3", "2/3", 0.5], ["Hg", "3g", 0.7386, 0, 0.5]], "relaxed_in": "r²SCAN", "starting_structure": "a calculated one from the Materials Project"}, "values": {"mean_charges_e": null}, "ground_state": {"method": "r²SCAN", "program": "our DFT code", "energy_above_hull_meV_per_atom": 0, "magnetic_order": "antiferromagnetic", "kind_of_order_is_decided_in_this_method": false}, "notes_on_the_results": {"notes": ["A run for this analysis departs from the ground state's: the energy differs by over 25 meV per atom. So one of the two isn't converged, or they are in different states. For that reason its figures, which follow, don't count as the crystal's values.", "Bader charges, in e, as each element's mean: Ce +1.50, Pd −0.90 and Hg −0.60.", "Where an element's atoms differ, their charges by site are: Pd1 −0.54 and Pd2 −1.08.", "The atoms' regions have mean volumes, in Å³, of: Ce 21.3, Pd 22.6 and Hg 25.3.", "The remaining notes are on the crystal's structure and ground state.", "The magnetic order is undecided, since the states that were compared may fill their orbitals differently."]}, "run_times": {"this_property": ["Our DFT code, r²SCAN single point with Bader charges (18 atoms, 7×7×7 k-mesh, spin-polarised): 2.8 min on 16 vCPUs (AMD EPYC)."]}}